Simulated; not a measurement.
{"formula": "Bi12SnO20", "space_group": "I23", "property": "Bader charges", "method": {"name": "r²SCAN, with Bader's analysis of the density", "program": "our DFT code", "known_error": "In our tests on over 100 crystals, our DFT code's and VASP's mean charges of an element differed by 0.01 e in the median, and by about 0.3 e at most, in perchlorates, where our DFT code's match a calculation with all the electrons."}, "notes": ["Sites are numbered by element in the order of the structure's list, and are given only where an element's atoms differ by 0.05 e or more.", "A Bader charge is not an oxidation state: in a salt it's usually smaller, and in an alloy it also counts how the atoms share the space.", "Our own script averages the atoms' charges, and gives any maximum of the density on a bond between two like atoms of a non-metal or metalloid to those atoms.", "The values leave out spin–orbit coupling.", "The remaining notes are on the crystal's structure and ground state.", "With spin–orbit coupling a gap in r²SCAN is usually too narrow, so it needn't be nearer the real one than the gap without."], "caution": "The crystal's structure or ground state is in some doubt; see the notes after the results.", "structure": {"cell": {"a": 10.26}, "sites": [["Bi", "24f", 0.0153, 0.1767, 0.3198], ["Sn", "2a", 0, 0, 0], ["O", "8c", 0.1888, 0.1888, 0.1888], ["O", "8c", 0.3894, 0.3894, 0.3894], ["O", "24f", 0.0119, 0.3661, 0.7455]], "relaxed_in": "r²SCAN", "starting_structure": "a calculated one from the Materials Cloud three-dimensional crystals database, as copied in the data set Massive Atomic Diversity"}, "values": {"mean_charges_e": {"Bi": 1.89, "Sn": 2.33, "O": -1.25}, "charges_of_unlike_sites_e": {"O1": -1.25, "O2": -1.3, "O3": -1.23}, "mean_basin_volumes_Å3": {"Bi": 19.9, "Sn": 12.5, "O": 14.4}}, "ground_state": {"method": "r²SCAN", "program": "our DFT code", "energy_above_hull_meV_per_atom": 16, "magnetic_order": "none"}, "notes_on_the_results": {"notes": ["The remaining notes are on the crystal's structure and ground state.", "The ground state's band edges weren't searched for again with spin–orbit coupling, so its gap with that may be too wide.", "Without spin–orbit coupling, a wide gap in r²SCAN of an oxide of Bi is typically within about 10% of the measured edge of absorption."]}, "run_times": {"this_property": ["Our DFT code, r²SCAN single point with Bader charges (33 atoms, 5×5×5 k-mesh): 13 s on 16 vCPUs (AMD EPYC)."]}}